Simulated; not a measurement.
{"formula": "LaFeRuGe2", "space_group": "I-4m2", "property": "magnetic ground state among collinear orders", "method": {"name": "r²SCAN", "program": "dft", "known_error": "On metals of V to Ni other than oxides and halides in our tests, it told rightly whether a magnet has a net moment or is an antiferromagnet in 82 of 96, made strong magnets' net moments 14% too large on average, and gave moments to 13 of 22 that have no magnetic order. Its competing phases and elements may have used any of our builds. Put on one zero, their energies agreed within 0.13 meV per atom in nine of ten, but about one magnetic run in fifty ended in another state."}, "notes": ["The moments are spins alone, and a site's is that within a sphere whose radius is about 0.4 of its atom's shortest bond.", "r²SCAN puts the magnetic metals Cr, Fe and Co too low in energy beside many of their compounds, so one that has been made can seem unstable, most of all where that element is among its competing phases.", "Plain r²SCAN's moments in the antiferromagnetic metals that we tested were about right where the measured ones are large, but 1 to 2 μB too high where those are about 2 μB or less. Plain r²SCAN also gives moments, small or large, to many metals that have no magnetic order."], "caution": "Some of these results are doubtful; see the notes after them.", "structure": {"cell": {"a": 4.105, "c": 10.953}, "sites": [["La", "2a", 0, 0, 0], ["Fe", "2c", 0, 0.5, 0.25], ["Ru", "2d", 0, 0.5, 0.75], ["Ge", "4e", 0, 0, 0.3741]], "relaxed_in": "r²SCAN", "starting_structure": "a calculated one from the Alexandria database"}, "values": {"magnetic_order": "antiferromagnetic", "kind_of_order_is_decided_in_this_method": true, "net_moment_μB_per_formula_unit": 0.0, "site_moments_μB": {"Fe": [2.77, -2.77], "Ge": [0.03, -0.03, 0.0]}, "list_of_orders": [{"order": "the ground state's order (spins opposed in half of the Fe–Fe pairs at 4.09 Å and half at 6.22 Å)", "energy_meV_per_magnetic_atom": -99}, {"order": "spins opposed in none of the Fe–Fe pairs at 4.09 Å and all at 6.22 Å", "energy_meV_per_magnetic_atom": -51}, {"order": "spins opposed in all of the Fe–Fe pairs at 4.09 Å and half at 6.22 Å", "energy_meV_per_magnetic_atom": -49}, {"order": "parallel spins", "energy_meV_per_magnetic_atom": 0}]}, "ground_state": {"method": "r²SCAN", "program": "dft", "energy_above_hull_meV_per_atom": 51}, "notes_on_the_results": {"notes": ["By their coarse meshes of k-points, the list's energies can be several meV off.", "Spins are opposed in half of the Fe–Fe pairs at 4.10 Å and in all at 5.80 Å. The spins form alternating (101) layers, 3.8 Å apart.", "This is the lowest state found from nine collinear starts. The list's distances and energies, per Fe, are from rougher runs with fewer k-points, on the structure relaxed from parallel spins. With the two compared states relaxed and with the full k-points, this state lies 100 meV per Fe below parallel spins. The list leaves out the state without moments, which lies at +768.", "In its magnetic order, a distortion strains the crystal by up to 0.4%, which is averaged out in the structure that is given."]}}